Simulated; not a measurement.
{"formula": "ZnSb2O6", "space_group": "P-31m", "property": "electric field gradients and quadrupole couplings", "method": {"name": "r²SCAN", "program": "dft", "known_error": "In our tests on 74 crystals, 83 quadrupole couplings of various elements lay typically 10% from the measured ones, and within 25% four times in five, though small ones can be far off."}, "notes": ["The gradients are for atoms at rest. Vzz is the tensor's principal value of largest size. A coupling is the size of eQVzz/h, for the isotope's tabulated quadrupole moment Q (Stone, IAEA, INDC(NDS)-0833, 2021).", "Spin–orbit coupling is left out, which can move the gradients at and beside Sb. In our tests it moved some heavy elements' by next to nothing, and Bi's in Bi₂Se₃ by over half.", "The remaining notes are on the crystal's structure and ground state.", "The gap of an oxide of Zn, Cd, In or tetravalent Sn in r²SCAN is often half the real one."], "caution": "The crystal's structure or ground state is in some doubt; see the notes after the results.", "structure": {"cell": {"a": 5.186, "c": 4.493}, "sites": [["Zn", "1a", 0, 0, 0], ["Sb", "2d", "1/3", "2/3", 0.5], ["O", "6k", 0.3514, 0, 0.2632]], "relaxed_in": "r²SCAN", "starting_structure": "a calculated one from the Open Quantum Materials Database"}, "values": {"sites": {"Zn": {"Vzz_1e21_V_per_m2": 0.22, "asymmetry": 0.0, "isotope": "67Zn", "quadrupole_coupling_size_MHz": 0.636, "highest_NQR_line_MHz": 0.191}, "Sb": {"Vzz_1e21_V_per_m2": 6.28, "asymmetry": 0.0, "Vzz_axis": "along c", "isotope": "121Sb", "quadrupole_coupling_size_MHz": 82.5, "highest_NQR_line_MHz": 24.7}, "O": {"Vzz_1e21_V_per_m2": -11.6, "asymmetry": 0.27, "isotope": "17O", "quadrupole_coupling_size_MHz": 7.16, "highest_NQR_line_MHz": 2.12}}}, "ground_state": {"method": "r²SCAN", "program": "dft", "energy_above_hull_meV_per_atom": 79, "magnetic_order": "none"}, "notes_on_the_results": {"notes": ["By Löwdin's projections, Sb's p orbital along the axis of Vzz holds 0.58 electrons, and the two across it 0.59 each on average. These counts move charge from anions to cations, so they compare only between sites with like neighbours, and to about 0.03 electron. In our tests an imbalance of under 0.2 electron followed the gradient poorly.", "The remaining notes are on the crystal's structure and ground state.", "The crystal lies 79 meV per atom above another structure of this formula, a measured one (COD 9004697) in space group P4_2/mnm."]}, "run_times": {"this_property": ["r²SCAN single point with electric field gradients (9 atoms, 441 k-points): 10 s on 4 vCPUs (Intel Xeon).", "r²SCAN single point (9 atoms, 441 k-points): 12 s on 4 vCPUs (Intel Xeon).", "Together these used 88 vCPU-seconds."]}}